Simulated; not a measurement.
{"material": "amorphous Si₀.₉Al₀.₁O₁.₉₅ on InGaAs₂", "family": "amorphous insulators on silicon, germanium and other cubic channels", "design": {"channel": "InGaAs2", "host": "Si", "guest": "Al", "share": 0.1, "nitrogen": 0}, "what": "one cell of amorphous Si₀.₉Al₀.₁O₁.₉₅", "formula": "Al4O78Si36", "method": "Quenched from the melt with the learned potential PET-MAD, which also gave the vibrations, and relaxed with its cell in r²SCAN (our DFT code). The gap with vibrations is from one snapshot, so its difference from the gap at rest is noisy. A gap is at Γ. It passes over one filled level for every 20 anions, and up to as many empty ones that are spread over fewer than ten atoms. The optical permittivity is from r²SCAN in VASP.", "check_against_measurements": {"summary": "This method failed its check, against internal photoemission from one group on 12 channels and photoemission from seven groups on silicon. Between channels, a change in the insulator's conduction edge over the channel's valence edge was 0.68 eV off (root mean square), where 0.5 was allowed and predicting no change gives 0.70. A change of insulator was 0.69 eV off for electrons, against 0.64, and 0.87 for holes, against 0.92. Without silica, both were about twice as far off as predicting no change. Against internal photoemission, the conduction edges of insulators other than silica lay 0.5 eV too low on silicon, on average, and 0.5 eV too high on germanium. Barriers for holes were 0.7 eV too high on average, and Al₂O₃'s and HfO₂'s on silicon 0.9 to 2.3 eV too high. Nine of the alloy channels weren't compared, SiGe among them. The channel's gap, which the barrier for electrons subtracts, is unchecked, as are the density, the permittivity and the bonds.", "properties": {}}, "caveats": ["By our own rule, a cell is partly crystallised if its cations' strongest Bragg peak is over half a perfect crystal's. Glassy ones have 0.15 to 0.4 of it, and some lie between.", "The hybrid's gaps of these glasses can miss those of real films by about 2 eV either way. Silica's is 9.9 eV against a measured 8.9 (Afanas'ev and Stesmans, 2000)."], "quench_ps": 13.8, "partly_crystallised": false, "density_g_cm3": 2.317, "optical_permittivity_zz": 2.212, "gap_ev": {"r2scan": 5.45, "hse06": 6.563, "dielectric_dependent_pbe0": 9.453, "dielectric_dependent_pbe0_with_vibrations": 8.879}, "cations": {"Al": {"anions_around": 4.0, "median_bond_angstrom": 1.753}, "Si": {"anions_around": 4.0, "median_bond_angstrom": 1.62}}, "largest_force_left_ev_angstrom": 0.035, "structure_from_learned_potential": {"lattice_angstrom": [[11.946, 0.0, 0.0], [0.0, 11.946, 0.0], [0.0, 0.0, 11.946]], "sites_fractional": [["O", 0.6511, 0.8832, 0.3936], ["Si", 0.0747, 0.7574, 0.6676], ["O", 0.3919, 0.0413, 0.9836], ["O", 0.7532, 0.3634, 0.224], ["Si", 0.5145, 0.554, 0.4132], ["O", 0.9993, 0.4681, 0.6948], ["Si", 0.679, 0.5467, 0.7795], ["O", 0.6062, 0.7517, 0.1795], ["O", 0.7167, 0.653, 0.8689], ["Al", 0.8293, 0.6134, 0.9792], ["O", 0.169, 0.9734, 0.0773], ["O", 0.1979, 0.1534, 0.901], ["O", 0.3556, 0.6169, 0.6825], ["O", 0.1788, 0.7725, 0.7594], ["O", 0.1498, 0.6598, 0.6017], ["O", 0.919, 0.2181, 0.3301], ["O", 0.0895, 0.8129, 0.1959], ["O", 0.8088, 0.3836, 0.4303], ["Si", 0.6253, 0.9272, 0.6763], ["Si", 0.0569, 0.0147, 0.6232], ["O", 0.1234, 0.1783, 0.3189], ["O", 0.4379, 0.795, 0.0575], ["O", 0.5713, 0.5807, 0.7071], ["O", 0.3757, 0.5642, 0.1238], ["O", 0.5478, 0.2298, 0.7023], ["Si", 0.5985, 0.1399, 0.7881], ["Si", 0.503, 0.1058, 0.0184], ["O", 0.8139, 0.2951, 0.0154], ["Si", 0.6205, 0.7838, 0.4881], ["Al", 0.5712, 0.0011, 0.3374], ["O", 0.5463, 0.6847, 0.4356], ["Si", 0.3389, 0.4458, 0.0646], ["O", 0.1184, 0.2805, 0.721], ["Al", 0.8049, 0.8455, 0.4119], ["Si", 0.7453, 0.4482, 0.3292], ["O", 0.4015, 0.5429, 0.3397], ["O", 0.1886, 0.9688, 0.3136], ["Si", 0.8769, 0.6615, 0.2358], ["O", 0.9206, 0.0637, 0.6682], ["Si", 0.8916, 0.1858, 0.0319], ["O", 0.7568, 0.9115, 0.1734], ["O", 0.1389, 0.6701, 0.0296], ["O", 0.7117, 0.002, 0.605], ["Si", 0.5535, 0.4621, 0.9694], ["O", 0.614, 0.3922, 0.0659], ["Si", 0.651, 0.7786, 0.8668], ["O", 0.2829, 0.105, 0.463], ["Si", 0.1125, 0.685, 0.1634], ["O", 0.4177, 0.2609, 0.5324], ["Si", 0.7083, 0.0382, 0.1496], ["Si", 0.342, 0.6172, 0.2442], ["O", 0.0037, 0.0238, 0.2238], ["O", 0.1759, 0.5691, 0.814], ["O", 0.5405, 0.5973, 0.989], ["O", 0.4271, 0.416, 0.9646], ["Si", 0.424, 0.274, 0.6664], ["Si", 0.48, 0.8127, 0.1858], ["O", 0.7979, 0.5031, 0.0585], ["O", 0.7952, 0.5318, 0.7146], ["O", 0.4795, 0.5015, 0.531], ["O", 0.7487, 0.7523, 0.5137], ["O", 0.8112, 0.178, 0.5149], ["Si", 0.3677, 0.2289, 0.185], ["O", 0.1429, 0.0648, 0.7108], ["O", 0.9873, 0.3084, 0.5357], ["O", 0.3937, 0.7403, 0.2594], ["O", 0.5566, 0.8451, 0.5929], ["O", 0.9309, 0.5845, 0.8827], ["O", 0.3234, 0.2046, 0.7249], ["O", 0.3362, 0.3598, 0.1645], ["Si", 0.1979, 0.178, 0.7706], ["Si", 0.8237, 0.0505, 0.5529], ["Si", 0.8689, 0.1572, 0.7816], ["O", 0.8143, 0.0953, 0.0914], ["O", 0.2657, 0.1591, 0.1386], ["O", 0.3322, 0.6559, 0.9206], ["O", 0.6964, 0.8257, 0.9832], ["O", 0.6694, 0.0846, 0.2681], ["O", 0.6965, 0.8481, 0.7626], ["Si", 0.9254, 0.5684, 0.7486], ["Si", 0.4036, 0.1638, 0.4376], ["O", 0.5573, 0.1721, 0.9108], ["Si", 0.2292, 0.6489, 0.7156], ["Si", 0.7129, 0.8015, 0.115], ["O", 0.2068, 0.627, 0.243], ["O", 0.9959, 0.619, 0.1903], ["O", 0.2218, 0.4719, 0.0022], ["O", 0.4182, 0.4049, 0.7083], ["O", 0.5181, 0.7629, 0.8606], ["O", 0.0779, 0.0558, 0.4975], ["O", 0.608, 0.0276, 0.0588], ["O", 0.8999, 0.2774, 0.7334], ["O", 0.9243, 0.1401, 0.9042], ["O", 0.6362, 0.4471, 0.8602], ["O", 0.3954, 0.2223, 0.3167], ["Si", 0.8855, 0.273, 0.4496], ["Si", 0.1711, 0.0758, 0.396], ["Al", 0.2528, 0.0785, 0.0178], ["Si", 0.4537, 0.5256, 0.6592], ["O", 0.5556, 0.015, 0.751], ["O", 0.9938, 0.2125, 0.1189], ["O", 0.4812, 0.1974, 0.1162], ["O", 0.4877, 0.9341, 0.2373], ["O", 0.6189, 0.4843, 0.362], ["O", 0.9596, 0.6914, 0.6987], ["O", 0.871, 0.9642, 0.4644], ["Si", 0.1167, 0.9465, 0.197], ["Si", 0.0095, 0.159, 0.2457], ["O", 0.8158, 0.7057, 0.1087], ["O", 0.7368, 0.1381, 0.7833], ["Si", 0.4516, 0.6998, 0.9637], ["Si", 0.7469, 0.3852, 0.091], ["Si", 0.2116, 0.5939, 0.9435], ["Si", 0.006, 0.3353, 0.6691], ["O", 0.0422, 0.8803, 0.6229], ["O", 0.8093, 0.5629, 0.2951], ["O", 0.5015, 0.0724, 0.4412], ["O", 0.874, 0.7705, 0.3104]]}, "structure_after_r2scan": {"lattice_angstrom": [[11.898, 0.209, 0.017], [0.209, 12.076, -0.285], [0.017, -0.285, 11.819]], "sites_fractional": [["O", 0.6449, 0.8816, 0.3943], ["Si", 0.0692, 0.7554, 0.6644], ["O", 0.3945, 0.0451, 0.9844], ["O", 0.7685, 0.3659, 0.2194], ["Si", 0.5171, 0.5556, 0.414], ["O", 0.0004, 0.4641, 0.6897], ["Si", 0.6808, 0.5429, 0.7764], ["O", 0.6088, 0.7578, 0.1771], ["O", 0.7166, 0.6502, 0.8673], ["Al", 0.8324, 0.6099, 0.9764], ["O", 0.1739, 0.9743, 0.0738], ["O", 0.1937, 0.1518, 0.9043], ["O", 0.3557, 0.6196, 0.6727], ["O", 0.1708, 0.7678, 0.7601], ["O", 0.1478, 0.6586, 0.593], ["O", 0.9072, 0.2078, 0.3327], ["O", 0.0877, 0.8149, 0.1852], ["O", 0.8047, 0.3833, 0.4336], ["Si", 0.6264, 0.9303, 0.6819], ["Si", 0.0563, 0.0111, 0.623], ["O", 0.1156, 0.1731, 0.324], ["O", 0.4324, 0.7938, 0.0583], ["O", 0.5689, 0.576, 0.7097], ["O", 0.3816, 0.5631, 0.1233], ["O", 0.5422, 0.2325, 0.7124], ["Si", 0.5975, 0.1458, 0.7965], ["Si", 0.5044, 0.1067, 0.0243], ["O", 0.8141, 0.2881, 0.009], ["Si", 0.6177, 0.7869, 0.49], ["Al", 0.5686, 0.0019, 0.3388], ["O", 0.5459, 0.6842, 0.4447], ["Si", 0.3459, 0.4452, 0.0617], ["O", 0.1141, 0.2753, 0.7242], ["Al", 0.8007, 0.8464, 0.4138], ["Si", 0.7529, 0.4503, 0.3285], ["O", 0.4022, 0.55, 0.3418], ["O", 0.191, 0.9665, 0.308], ["Si", 0.88, 0.6573, 0.2358], ["O", 0.9195, 0.0678, 0.6669], ["Si", 0.8909, 0.1792, 0.0324], ["O", 0.7638, 0.9118, 0.1725], ["O", 0.1409, 0.6659, 0.0229], ["O", 0.7122, 0.0015, 0.6114], ["Si", 0.5607, 0.4637, 0.967], ["O", 0.6239, 0.406, 0.0687], ["Si", 0.6522, 0.7772, 0.8655], ["O", 0.2782, 0.1065, 0.4641], ["Si", 0.1144, 0.686, 0.158], ["O", 0.4067, 0.2635, 0.5409], ["Si", 0.7107, 0.037, 0.1522], ["Si", 0.3466, 0.6227, 0.2445], ["O", 0.0018, 0.0202, 0.2197], ["O", 0.182, 0.5646, 0.8031], ["O", 0.5421, 0.5981, 0.9846], ["O", 0.4385, 0.4114, 0.9628], ["Si", 0.4179, 0.2776, 0.6757], ["Si", 0.4793, 0.8151, 0.186], ["O", 0.8158, 0.4972, 0.0505], ["O", 0.7957, 0.5311, 0.7055], ["O", 0.4875, 0.4946, 0.5272], ["O", 0.7478, 0.7579, 0.5151], ["O", 0.7991, 0.1791, 0.5199], ["Si", 0.362, 0.2348, 0.1899], ["O", 0.1454, 0.0626, 0.7084], ["O", 0.9794, 0.2956, 0.5392], ["O", 0.4009, 0.7422, 0.2623], ["O", 0.5531, 0.8537, 0.596], ["O", 0.9338, 0.5895, 0.8756], ["O", 0.3214, 0.2092, 0.7353], ["O", 0.336, 0.3638, 0.1614], ["Si", 0.1958, 0.1759, 0.774], ["Si", 0.8183, 0.0531, 0.5546], ["Si", 0.8679, 0.161, 0.7842], ["O", 0.8121, 0.0959, 0.0929], ["O", 0.2613, 0.1663, 0.1404], ["O", 0.3358, 0.652, 0.9146], ["O", 0.7006, 0.8247, 0.9828], ["O", 0.6686, 0.0809, 0.2744], ["O", 0.6958, 0.8463, 0.7636], ["Si", 0.9251, 0.5694, 0.7402], ["Si", 0.3947, 0.1687, 0.4406], ["O", 0.5592, 0.1772, 0.9234], ["Si", 0.2269, 0.6471, 0.7078], ["Si", 0.7169, 0.8024, 0.1149], ["O", 0.2111, 0.6371, 0.2407], ["O", 0.0017, 0.6195, 0.1869], ["O", 0.2318, 0.4708, 0.9925], ["O", 0.4139, 0.411, 0.7104], ["O", 0.519, 0.7631, 0.8604], ["O", 0.0765, 0.0454, 0.4961], ["O", 0.6094, 0.0254, 0.0611], ["O", 0.8977, 0.2807, 0.7435], ["O", 0.9262, 0.1307, 0.9027], ["O", 0.646, 0.4449, 0.8569], ["O", 0.381, 0.2324, 0.3246], ["Si", 0.8748, 0.2677, 0.4538], ["Si", 0.1681, 0.072, 0.3963], ["Al", 0.2526, 0.08, 0.0189], ["Si", 0.4537, 0.5233, 0.6562], ["O", 0.5576, 0.0209, 0.7608], ["O", 0.9911, 0.2071, 0.1221], ["O", 0.4806, 0.1962, 0.1289], ["O", 0.4825, 0.9378, 0.2376], ["O", 0.6238, 0.4907, 0.353], ["O", 0.9557, 0.6892, 0.6903], ["O", 0.8661, 0.9657, 0.4617], ["Si", 0.1181, 0.9449, 0.1905], ["Si", 0.0037, 0.1536, 0.2473], ["O", 0.8157, 0.6997, 0.1092], ["O", 0.7355, 0.1465, 0.7861], ["Si", 0.4522, 0.6998, 0.9593], ["Si", 0.7576, 0.3883, 0.0866], ["Si", 0.2176, 0.5893, 0.9345], ["Si", 0.0016, 0.3307, 0.6724], ["O", 0.0376, 0.8791, 0.6254], ["O", 0.8205, 0.5601, 0.298], ["O", 0.4971, 0.08, 0.4417], ["O", 0.8723, 0.7682, 0.3113]]}, "run_times": ["r²SCAN and HSE06 on the channel's crystal in our DFT code (8 atoms): 279 s on 16 vCPUs (AMD EPYC).", "melt, quench and vibrations of the glass with PET-MAD, 6 runs (118 atoms): 2,426 to 2,746 s each on 4 vCPUs (AMD EPYC).", "r²SCAN relaxation of the glass in our DFT code, 6 runs (118 atoms): 82 to 181 s each on 16 vCPUs (AMD EPYC, Intel Xeon).", "levels of the glass in our DFT code, once with HSE06 and twice with dielectric-dependent PBE0, 6 runs (118 atoms): 219 to 574 s each on 16 vCPUs (AMD EPYC, Intel Xeon).", "melt and quench of the insulator on the channel with PET-MAD, 10 runs (262 atoms): 736 to 3,142 s each on 16 vCPUs (AMD EPYC, Intel Xeon).", "r²SCAN relaxation of the stack in our DFT code, 10 runs (262 atoms): 263 to 1,569 s each on 16 vCPUs (AMD EPYC, Intel Xeon)."]}